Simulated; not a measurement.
{"formula": "Ba2CuWO6", "space_group": "C2", "property": "magnetic ground state among collinear orders", "method": {"name": "r²SCAN+U (U = 3 eV on Cu and 3 eV on W)", "program": "dft", "known_error": "It can choose the wrong order, or give one to a crystal that really has none, and on three antiferromagnets of divalent Cu in our tests, r²SCAN with a U made the strongest coupling 1.3 to 1.9 times the measured one. Its competing phases and elements may have used any of our builds. Put on one zero, their energies agreed within 0.13 meV per atom in nine of ten, but about one magnetic run in fifty ended in another state."}, "notes": ["The moments are spins alone, and a site's is that within a sphere whose radius is about 0.4 of its atom's shortest bond.", "A label such as O3 counts that element's sites, in the structure's order.", "The values with spin–orbit coupling rest on a further run, with no atom moved and the spins started along c. All the others leave it out.", "In our tests on ten oxides and oxychlorides of divalent Cu, the gap in r²SCAN with a U missed measured ones by 0.4 eV on average, and was from 1.0 too narrow to 0.4 too wide.", "With a U, an order of the d orbitals can distort a crystal far more than it really does."], "caution": "Some of these results are doubtful; see the notes after them.", "values": {"magnetic_order": "antiferromagnetic", "kind_of_order_is_decided_in_this_method": true, "net_moment_μB_per_formula_unit": 0.0, "site_moments_μB": {"Cu": [0.68, -0.68], "O3": [0.09, -0.09], "O4": [0.1, -0.1], "O6": [0.04, -0.04], "O2": [0.06, -0.06]}, "with_spin_orbit": {"sizes_of_spin_moments_μB": {"Cu": 0.68}}, "without_it_on_the_same_k_points": {"sizes_of_spin_moments_μB": {"Cu": 0.68}}, "list_of_orders": [{"order": "the ground state's order (spins opposed in all of the Cu–Cu pairs at 5.31 Å, all at 5.37 Å and none at 5.42 Å)", "energy_meV_per_magnetic_atom": -3.0}, {"order": "spins opposed in half of the Cu–Cu pairs at 5.31 Å, none at 5.37 Å and none at 5.42 Å", "energy_meV_per_magnetic_atom": -2.9}, {"order": "spins opposed in none of the Cu–Cu pairs at 5.31 Å, all at 5.37 Å and none at 5.42 Å", "energy_meV_per_magnetic_atom": -2.8}, {"order": "spins opposed in all of the Cu–Cu pairs at 5.31 Å, all at 5.37 Å and all at 5.42 Å", "energy_meV_per_magnetic_atom": -2.5}, {"order": "parallel spins", "energy_meV_per_magnetic_atom": 0}]}, "structure": {"cell": {"a": 9.976, "b": 5.866, "c": 10.122, "beta": 109.19}, "sites": [["Ba", "4c", 0.1242, 0, 0.3786], ["Ba", "4c", 0.2131, 0.5327, 0.1488], ["Cu", "4c", 0.0997, 0.5375, 0.7836], ["W", "2a", 0, 0.0501, 0], ["W", "2b", 0, 0.4861, 0.5], ["O", "4c", 0.0435, 0.8297, 0.885], ["O", "4c", 0.0551, 0.2927, 0.8953], ["O", "4c", 0.0961, 0.5037, 0.3624], ["O", "4c", 0.1204, 0.7226, 0.6194], ["O", "4c", 0.1289, 0.2613, 0.5985], ["O", "4c", 0.1935, 0.0473, 0.1253]], "relaxed_in": "r²SCAN+U (U = 3 eV on Cu and 3 eV on W)", "starting_structure": "a calculated one from the Alexandria database"}, "ground_state": {"method": "r²SCAN+U", "program": "dft", "energy_above_hull_meV_per_atom": 28}, "notes_on_the_results": {"notes": ["By their coarse meshes of k-points, the list's energies can be several meV off.", "The crystal's relaxation began in space group R-3m with 20 atoms in the primitive cell, and didn't keep that symmetry.", "Another structure of this formula, one from the Materials Project in space group I4/mmm, lies 22 meV per atom below the crystal.", "Spins are opposed in all of the Cu–Cu pairs at 5.31 Å and in all at 5.37 Å. The spins form (001) layers 4.1 to 5.4 Å apart, two up and two down.", "This is the lowest state found from 11 collinear starts. The list's distances and energies, per Cu, are from rougher runs with fewer k-points, on the structure relaxed from parallel spins. With the full k-points, and relaxed only where that promised a gain, this state lies 3.0 meV per Cu below parallel spins. Relaxing this order promised next to no gain, so its structure is the one to which the parallel start relaxed. The list leaves out further states, from −2.3 up.", "The electrons with a U may settle in several states, and this is the lowest that a search found in this cell. The orbitals with a U have less symmetry than the starting structure, and the atoms were free to follow. A run that starts from free atoms' orbitals, with high parallel spins, ends instead in a metal. That lies 22 meV per atom above the lowest state that a search of the orbitals finds, with both on a starting guess that a learned potential had relaxed and DFT hadn't."]}}